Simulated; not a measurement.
{"formula": "Sr2GaTaO6", "space_group": "I4/m", "property": "Seebeck coefficient against doping and temperature", "of": {"carriers": "electrons"}, "method": {"name": "Boltzmann equation at a constant relaxation time, on HSE06's bands with spin–orbit coupling, as our own script fitted them to its levels and r²SCAN's", "program": "The DFT code and BoltzTraP2 26.3.1"}, "notes": ["BoltzTraP2 interpolated the bands from 198 k-points that symmetry leaves distinct, and misses further points near the edges by about 1 meV.", "Each mass is that of one parabolic band with as many electrons and the same conductivity or Seebeck coefficient.", "The values without an axis are for grains of all orientations side by side.", "While one sign of carrier conducts, the coefficient depends on how the relaxation time changes with energy, and not on its length. The second set of values has scattering in proportion to the density of states, which in doped crystals missed measurements by more, nearly always falling short, and sometimes had the wrong sign.", "Doping only moves the Fermi level in the static crystal's bands, which is crude at 10²¹ per cm³. Phonon drag and polarons are left out, and whether the crystal can be so doped or so heated isn't calculated.", "The remaining notes are on the crystal's structure and ground state.", "In a wide-gap oxide of Ti, V, Nb, Ta, Mo or W, the gap in r²SCAN is typically 0 to 15% below the measured edge of absorption, by our tests.", "With spin–orbit coupling a gap in r²SCAN is usually too narrow, so it needn't be nearer the real one than the gap without."], "caution": "Some of these results are doubtful; see the notes after them.", "structure": {"cell": {"a": 5.561, "c": 7.927}, "sites": [["Sr", "4d", 0, 0.5, 0.25], ["Ga", "2a", 0, 0, 0], ["Ta", "2b", 0, 0, 0.5], ["O", "4e", 0, 0, 0.2503], ["O", "8h", 0.2222, 0.2777, 0]], "relaxed_in": "r²SCAN", "starting_structure": "a measured one from the Crystallography Open Database"}, "values": {"net_doping_per_cm3": [1e+18, 1e+19, 1e+20, 1e+21], "seebeck_coefficient_microvolt_per_K": {"300 K": [-576, -380, -204, -84], "600 K": [-706, -509, -316, -153], "900 K": [-777, -578, -382, -200]}, "seebeck_coefficient_with_scattering_by_density_of_states_microvolt_per_K": {"300 K": [-480, -285, -116, -30], "600 K": [-602, -404, -215, -69], "900 K": [-676, -478, -283, -111]}, "seebeck_coefficient_by_axis_microvolt_per_K": {"a": {"300 K": [-584, -388, -213, -88], "600 K": [-716, -518, -325, -157], "900 K": [-783, -585, -389, -205]}, "c": {"300 K": [-567, -371, -193, -79], "600 K": [-695, -497, -305, -146], "900 K": [-767, -569, -373, -194]}}, "conductivity_over_relaxation_time_1e18_per_ohm_m_s": {"300 K": [0.018, 0.18, 1.7, 14], "600 K": [0.015, 0.15, 1.5, 13], "900 K": [0.012, 0.12, 1.2, 11]}, "conductivity_over_relaxation_time_by_axis_1e18_per_ohm_m_s": {"a": {"300 K": [0.014, 0.14, 1.4, 13], "600 K": [0.012, 0.12, 1.2, 11], "900 K": [0.011, 0.11, 1.1, 9.8]}, "c": {"300 K": [0.026, 0.26, 2.4, 18], "600 K": [0.02, 0.2, 1.9, 16], "900 K": [0.015, 0.15, 1.5, 13]}}, "fermi_level_above_the_conduction_band_bottom_eV": {"300 K": [-0.1, -0.04, 0.03, 0.15], "600 K": [-0.28, -0.16, -0.03, 0.12], "900 K": [-0.49, -0.31, -0.13, 0.07]}, "conductivity_mass_in_electron_masses": {"300 K": [1.6, 1.6, 1.7, 2.0], "600 K": [1.9, 1.9, 1.9, 2.2], "900 K": [2.3, 2.3, 2.3, 2.6]}, "seebeck_mass_in_electron_masses": {"300 K": [1.9, 1.9, 2.1, 2.9], "600 K": [2.6, 2.6, 2.7, 3.1], "900 K": [3.0, 3.0, 3.0, 3.2]}, "highest_power_factor_over_relaxation_time_1e10_W_per_m_K2_s": {"300 K": 10, "600 K": 30, "900 K": 44}, "doping_at_that_power_factor_per_cm3": {"300 K": 9e+20, "600 K": 1e+21, "900 K": 1e+21}, "seebeck_coefficient_at_that_power_factor_microvolt_per_K": {"300 K": -87, "600 K": -153, "900 K": -200}, "with_a_coefficient_of_at_least_100_microvolt_per_K": {"highest_power_factor_over_relaxation_time_1e10_W_per_m_K2_s": {"300 K": 10}, "doping_at_that_power_factor_per_cm3": {"300 K": 7e+20}, "seebeck_coefficient_at_that_power_factor_microvolt_per_K": {"300 K": -101}}, "gap_of_these_bands_eV": 5.59}, "ground_state": {"method": "r²SCAN", "program": "dft", "energy_above_hull_meV_per_atom": 0, "magnetic_order": "none"}, "notes_on_the_results": {"notes": ["The bands are r²SCAN's, corrected by a fit to HSE06's own levels at 44 k-points. Near the edges the fit misses a point that is left out of it by about 1 meV, on average.", "The bands have a gap of 5.59 eV, against a gap of 4.50 eV in r²SCAN with spin–orbit coupling.", "Within 0.3 eV of their bottom, the conduction bands have minima at Γ (one valley) and at Γ (one valley, 0.06 eV higher).", "The highest power factor is sought among the dopings of 10¹⁷ to 10²¹ per cm³ that give the coefficient the carriers' own sign, and leave the Fermi level within 0.5 eV of the gap. At 600 and 900 K it is still rising at one of those limits. At 300 K its coefficient is under 100 μV/K in size, so the carriers' own conduction of heat would leave a poor thermoelectric."], "on_the_method": {"known_error": "In our only tests with gaps over 1 eV in r²SCAN, on three oxides and TiCoSb, whose gaps reach 2.2 eV, it fell short of all 14 measured coefficients, typically by a third."}}, "run_times": {"this_property": ["r²SCAN+SOC single point with band energies, 2 runs (10 atoms, 4×4×4 k-mesh): 14 s (bands at 48 k-points) and 22 s (bands at 165 k-points) on 16 vCPUs (AMD EPYC).", "r²SCAN+SOC single point with band energies, 2 runs (10 atoms, 4×4×4 k-mesh): 16 s (bands at 14 k-points) and 17 s (bands at 9 k-points) on 4 vCPUs (AMD EPYC).", "Gaussian-process model of a hybrid's correction to the bands, 3 runs: 1 to 2 s each on 4 vCPUs, summing to 5 s.", "HSE06+SOC single point with band energies, 2 runs (10 atoms, 4×4×4 k-mesh, light settings): 59 s (bands at 12 k-points) and 60 s (bands at 18 k-points) on 16 vCPUs (AMD EPYC).", "BoltzTraP2, band interpolation and Boltzmann transport (10 atoms, 11 bands, 198 irreducible k-points): 8 s on 4 vCPUs (Intel Xeon).", "BoltzTraP2, band interpolation and search for valleys (10 atoms, 11 bands, 198 irreducible k-points): 3 s on 4 vCPUs (AMD EPYC).", "Together these used 45 vCPU-minutes."]}}